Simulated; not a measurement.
{"formula": "RhGeTe", "space_group": "P2_1", "property": "electric field gradients and quadrupole couplings", "method": {"name": "r²SCAN", "program": "dft", "known_error": "In our tests on 74 crystals, 83 quadrupole couplings of various elements lay typically 10% from the measured ones, and within 25% four times in five, though small ones can be far off."}, "notes": ["The gradients are for atoms at rest. Vzz is the tensor's principal value of largest size. A coupling is the size of eQVzz/h, for the isotope's tabulated quadrupole moment Q (Stone, IAEA, INDC(NDS)-0833, 2021). A site's number counts its element's sites in the structure's order.", "Spin–orbit coupling is left out, which can move the gradients at and beside Te. In our tests it moved some heavy elements' by next to nothing, and Bi's in Bi₂Se₃ by over half."], "caution": "Some of these results are doubtful; see the notes after them.", "structure": {"cell": {"a": 6.42, "b": 6.388, "c": 6.513, "beta": 115.2}, "sites": [["Rh", "2a", 0.2242, 0, 0.467], ["Rh", "2a", 0.2292, 0.5015, 0.9511], ["Ge", "2a", 0.1473, 0.3466, 0.5775], ["Ge", "2a", 0.3536, 0.8525, 0.8686], ["Te", "2a", 0.1651, 0.1213, 0.0654], ["Te", "2a", 0.3433, 0.6191, 0.3792]], "relaxed_in": "r²SCAN", "starting_structure": "a calculated one from the Alexandria database"}, "values": {"sites": {"Rh1": {"Vzz_1e21_V_per_m2": 5.41, "asymmetry": 0.52}, "Rh2": {"Vzz_1e21_V_per_m2": 6.4, "asymmetry": 0.99}, "Ge1": {"Vzz_1e21_V_per_m2": -18.5, "asymmetry": 0.22, "Vzz_axis": "at 16° to its shortest bond (to Rh)", "isotope": "73Ge", "quadrupole_coupling_size_MHz": 87.8, "highest_NQR_line_MHz": 14.6}, "Ge2": {"Vzz_1e21_V_per_m2": 12.9, "asymmetry": 0.67, "Vzz_axis": "towards a neighbouring Te", "isotope": "73Ge", "quadrupole_coupling_size_MHz": 61.2, "highest_NQR_line_MHz": 9.82}, "Te1": {"Vzz_1e21_V_per_m2": 22.3, "asymmetry": 0.12}, "Te2": {"Vzz_1e21_V_per_m2": -12.4, "asymmetry": 0.43}}}, "ground_state": {"method": "r²SCAN", "program": "dft", "energy_above_hull_meV_per_atom": 105, "magnetic_order": "none"}, "notes_on_the_results": {"notes": ["By Löwdin's projections, Ge1's p orbital along the axis of Vzz holds 1.03 electrons, and the two across it 0.76 each on average; Ge2's p orbital along the axis of Vzz holds 0.73 electrons, and the two across it 0.94 each on average. These counts move charge from anions to cations, so they compare only between sites with like neighbours, and to about 0.03 electron. In our tests such counts followed large changes of a gradient, but not always those of about 10%.", "Where the asymmetry is near 1, Vzz's sign and axis say little.", "The remaining notes are on the crystal's structure and ground state.", "The crystal lies 105 meV per atom above another structure of this formula, one from the Materials Project in space group Pbca.", "In r²SCAN, a gap as narrow as this crystal's is often half the real one, or less."]}, "run_times": {"this_property": ["r²SCAN single point with electric field gradients (12 atoms, 180 k-points): 88 s on 4 vCPUs (Intel Xeon).", "r²SCAN single point (12 atoms, 180 k-points): 2.4 min on 4 vCPUs (Intel Xeon).", "Together these used 15 vCPU-minutes."]}}